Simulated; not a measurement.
{"formula": "Cr6C2N", "space_group": "P-31m", "property": "orbital make-up of the electronic states", "method": {"name": "r²SCAN, with Löwdin's projections of the states", "program": "our DFT code", "known_error": "In our tests on 61 crystals, our DFT code and VASP agreed within 0.05 eV on a centre and 1 point on a share nine times in ten, but another choice of orbitals often changes a share by 10 to 60% of itself, and typically moves a centre by 0.1 eV, or by 0.3 for an early metal's d and 0.7 for a metal's p."}, "notes": ["Our DFT code projects the states on free atoms' orbitals, made orthogonal by Löwdin's method, and our own script averages over energy, so counts and shares are approximate.", "A shell's centre is the mean energy of the middle 80% of its filled states, over all its element's atoms, and its marks are the means around their 10% and 90% points. Its count includes its share of the bonds, so a formally empty shell has one too.", "What a shell has below the lowest energy that is counted, as in the 2s bands of N, O and F, is left out, so its count can be short.", "Energies are from the Fermi level, and states are counted down to −12 eV. A shell may have gaps between its marks, so its centre is a mean and needn't be a level. Weight in a distant band can pull a mark far out, and the centre too.", "Densities of states are of both spins, and are converged to about 5%, except beside narrow peaks and in dips. Those at the Fermi level are averaged over about 0.1 eV, so beside a steep edge they take in its tail.", "The rest of the states lies in shells that aren't named, such as most elements' outer s, or in no orbital, as between the atoms. Most metals' empty p shells aren't projected on, so their neighbours' counts and shares take in part of that weight.", "The remaining notes are on the crystal's structure and ground state.", "r²SCAN can give a metal moments that are too large, or that the real one lacks, and can choose the wrong order.", "r²SCAN puts the magnetic metals Cr, Fe and Co too low in energy beside many of their compounds, so this crystal's energy above the hull may be too high."], "caution": "The crystal's structure or ground state is in some doubt; see the notes after the results.", "structure": {"cell": {"a": 4.893, "c": 4.455}, "sites": [["Cr", "6k", 0.3358, 0, 0.2548], ["C", "2c", "1/3", "2/3", 0], ["N", "1b", 0, 0, 0.5]], "relaxed_in": "r²SCAN", "starting_structure": "a calculated one, made by putting other elements into a structure from the Materials Project or the Crystallography Open Database and relaxing it with the learned potential PET-OMat"}, "values": {"filled_shells": {"Cr 3d": {"electrons_per_atom": 4.9, "centre_eV": -2.4, "lower_mark_eV": -5.7, "upper_mark_eV": -0.5}, "C 2p": {"electrons_per_atom": 3.3, "centre_eV": -4.82, "lower_mark_eV": -6.5, "upper_mark_eV": -2.4}, "N 2p": {"electrons_per_atom": 4.1, "centre_eV": -6.31, "lower_mark_eV": -7.1, "upper_mark_eV": -3.6}}, "states_at_the_fermi_level_per_eV_per_atom": 0.54, "mean_states_per_eV_per_atom_in_ranges_from_the_fermi_level": {"−1.5 to 0 eV": 0.78, "−0.3 to 0 eV": 0.68, "0 to 0.3 eV": 0.59, "0 to 1.5 eV": 0.74}, "shares_at_the_fermi_level_percent": {"Cr 3d": 88, "C 2p": 6, "N 2p": 2, "the rest": 4}, "states_at_the_fermi_level_per_eV_per_atom_of_its_element": {"Cr 3d": 0.71, "C 2p": 0.14, "N 2p": 0.076}}, "ground_state": {"method": "r²SCAN", "program": "our DFT code", "energy_above_hull_meV_per_atom": 76, "magnetic_order": "antiferromagnetic"}, "notes_on_the_results": {"notes": ["Within 1.5 eV of the Fermi level the density of states, per eV and atom and averaged over about 0.1 eV, is highest (1.00) at +0.95 eV. Within 1.5 eV of the Fermi level it is lowest (0.54) at the Fermi level.", "The remaining notes are on the crystal's structure and ground state.", "In its magnetic order, a distortion strains the crystal by up to 1.1% and shifts atoms by up to 0.09 Å, which is averaged out in the structure that is given."]}, "run_times": {"this_property": ["Our DFT code, r²SCAN single point with density of states (18 atoms, 280 k-points, 1,560-point k-mesh for the density of states, spin-polarised): 87 s on 16 vCPUs (AMD EPYC)."]}}